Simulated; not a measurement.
{"formula": "Sr2BiRuO6", "space_group": "C2/m", "property": "phonon spectrum", "method": {"name": "harmonic phonons by finite displacements in r²SCAN", "program": "Our DFT code for the forces and phonopy 4.13 for the dynamical matrices, with our own scripts for the force constants, their interpolation and the sums", "known_error": "In our tests of r²SCAN, 11 of 136 crystals with a measured structure had an imaginary mode, and in 7 crystals whose lowest mode was at 20i to 73i cm⁻¹, VASP's lay within 9 cm⁻¹ of it. Those tests had phonopy's usual interpolation, and not this one, which hasn't been tested against measurement. It's least sure for the softest sound waves, which it can make too stiff or too soft, above all in layers, chains or molecules."}, "notes": ["The force constants are from frozen waves at 6 distinct wavevectors, on a superlattice that is at least 11 Å across.", "The LO–TO splitting is from Born charges and ε∞ found by perturbation theory in our DFT code with PBEsol+U, on the crystal as relaxed in PBEsol+U, with a U of 3.5 eV on Ru, so the longitudinal modes and the highest frequency are less sure than the rest.", "The zone's boundary is listed only where a wave doubles the cell.", "A negative frequency is an imaginary one.", "Wavevectors q are in the reciprocal axes of the conventional cell.", "The vibrations are calculated without spin–orbit coupling, which can shift them with such heavy atoms.", "The remaining notes are on the crystal's structure and ground state.", "With spin–orbit coupling a gap in r²SCAN is usually too narrow, so it needn't be nearer the real one than the gap without.", "The magnetic orders were compared without spin–orbit coupling, which is strong on Ru, and can change which is lowest.", "r²SCAN can choose the wrong magnetic order, or give one to a crystal that really has none."], "caution": "Some of these results are doubtful; see the notes after them.", "values": {"has_imaginary_modes": true, "most_imaginary_frequency_cm-1": -76, "most_imaginary_at": "q = (1, 0, 0)", "highest_frequency_cm-1": 684, "optical_frequencies_at_gamma_cm-1": [78, 79, 92, 113, 116, 126, 132, 137, 151, 165, 171, 213, 240, 256, 274, 311, 324, 337, 351, 359, 373, 377, 393, 415, 517, 529, 674], "frequencies_at_zone_boundary_cm-1": {"q = (1, 0, 0)": [-76, 49, 55, 64, 74, 101, 107, 111, 119, 119, 131, 139, 165, 177, 236, 248, 259, 271, 310, 332, 341, 355, 368, 388, 397, 410, 457, 532, 597, 677], "q = (0, 0, 1/2)": [-46, 45, 65, 85, 88, 101, 115, 120, 133, 143, 167, 170, 174, 192, 218, 221, 285, 317, 319, 327, 343, 344, 371, 414, 451, 455, 515, 517, 652, 657], "q = (1, 0, 1/2)": [-44, 44, 77, 80, 89, 93, 112, 129, 147, 157, 161, 177, 186, 196, 205, 210, 293, 296, 320, 326, 354, 357, 386, 419, 444, 445, 506, 520, 653, 662], "q = (1/2, 1/2, 0)": [-18, 52, 70, 85, 93, 113, 117, 137, 147, 152, 158, 178, 187, 188, 214, 246, 282, 294, 327, 338, 354, 366, 370, 389, 433, 472, 501, 527, 650, 658], "q = (1/2, 1/2, 1/2)": [43, 54, 80, 87, 92, 93, 96, 105, 126, 132, 141, 141, 151, 205, 233, 234, 257, 271, 321, 334, 341, 342, 355, 389, 404, 404, 440, 526, 615, 672]}, "dispersion_cm-1": {"(ζ, 0, 0)": {"ζ = 0": [0, 0, 0, 78, 79, 113, 115, 121, 126, 132, 151, 165, 171, 196, 213, 240, 256, 296, 311, 336, 351, 359, 362, 373, 393, 414, 517, 529, 554, 674], "ζ = 1/2*": [-54, 46, 68, 82, 86, 99, 115, 120, 124, 135, 143, 162, 171, 186, 223, 229, 264, 294, 312, 344, 353, 362, 382, 390, 398, 440, 454, 538, 597, 683], "ζ = 1": [-76, 49, 55, 64, 74, 101, 107, 111, 119, 119, 131, 139, 165, 177, 236, 248, 259, 271, 310, 332, 341, 355, 368, 388, 397, 410, 457, 532, 597, 677]}, "(0, ζ, 0)": {"ζ = 0": [0, 0, 0, 79, 92, 104, 113, 116, 132, 137, 151, 165, 166, 171, 223, 256, 262, 274, 314, 324, 337, 351, 359, 377, 393, 415, 517, 529, 591, 674], "ζ = 1/2*": [40, 49, 68, 75, 101, 109, 116, 117, 136, 139, 158, 184, 185, 188, 221, 249, 269, 292, 317, 335, 345, 366, 384, 385, 398, 461, 497, 515, 643, 657], "ζ = 1": [-76, 49, 55, 64, 74, 101, 107, 111, 119, 119, 131, 139, 165, 177, 236, 248, 259, 271, 310, 332, 341, 355, 368, 388, 397, 410, 457, 532, 597, 677]}, "(0, 0, ζ)": {"ζ = 0": [0, 0, 0, 78, 79, 108, 113, 126, 132, 132, 148, 151, 165, 213, 214, 240, 256, 290, 311, 329, 351, 354, 359, 373, 393, 397, 517, 529, 583, 674], "ζ = 1/4*": [-14, 45, 65, 83, 94, 105, 116, 120, 130, 138, 139, 159, 162, 214, 220, 233, 260, 304, 313, 338, 343, 351, 359, 404, 410, 429, 516, 525, 608, 675], "ζ = 1/2": [-46, 45, 65, 85, 88, 101, 115, 120, 133, 143, 167, 170, 174, 192, 218, 221, 285, 317, 319, 327, 343, 344, 371, 414, 451, 455, 515, 517, 652, 657]}}, "density_of_states": {"bin_width_cm-1": 40, "percent_of_modes": [2, 9, 12, 12, 9, 6, 4, 6, 11, 6, 6, 3, 3, 2, 0, 3, 4, 0], "percent_imaginary": 1.2}, "mean_frequency_cm-1": null, "zero_point_energy_meV_per_atom": null, "vibrational_entropy_J_per_K_mol_atoms": null, "isochoric_heat_capacity_J_per_K_mol_atoms": null}, "structure": {"cell": {"a": 10.013, "b": 5.824, "c": 5.936, "beta": 124.28}, "sites": [["Sr", "4i", 0.2449, 0, 0.7297], ["Bi", "2a", 0, 0, 0], ["Ru", "2d", 0, 0.5, 0.5], ["O", "4i", 0.274, 0, 0.179], ["O", "8j", 0.055, 0.2646, 0.3289]], "relaxed_in": "r²SCAN", "starting_structure": "a calculated one, made by putting other elements into a structure from the Materials Project or the Crystallography Open Database and relaxing it with the learned potential PET-OMat"}, "ground_state": {"method": "r²SCAN", "program": "our DFT code", "energy_above_hull_meV_per_atom": 35, "magnetic_order": "antiferromagnetic"}, "notes_on_the_results": {"notes": ["For the interpolation, each force constant, apart from the dipoles' part, which is summed by Ewald's method, is shared among its pair's periodic images, with weights that fall as the seventh power of their distance, and the shares are then adjusted to meet Born and Huang's conditions of rotational invariance and zero stress. That leaves the modes at the superlattice's own wavevectors as they were calculated.", "There are imaginary modes at 4 of the 6 wavevectors that were calculated. The lowest calculated mode is 76i cm⁻¹ at the zone-boundary point q = (1, 0, 0). It has 53% of its kinetic energy on Sr and 47% on O, and moves the atoms mostly along b. O moves furthest. So the crystal would distort at 0 K, unless zero-point motion prevents it. Heat can make such a structure stable, which harmonic phonons can't show.", "The optical frequencies at Γ are without the shift of the longitudinal modes, which takes none above the highest.", "The sums over the modes don't count as values, since they need every mode to be real. With every imaginary mode, which is 1.2% of all, taken as a real one of the same size, the sums over the zone give a mean frequency of 263 cm⁻¹, a zero-point energy of 49.0 meV per atom, and at 298 K an entropy of 27.3 and a heat capacity of 21.2 J/(K·mol of atoms). The lowest gap in the spectrum runs from 538 to 555 cm⁻¹.", "The forces are those of its calculated antiferromagnetic order at 0 K.", "The dispersion's lines are in the reciprocal axes of the conventional cell, and run from Γ up to the wave that doubles the primitive cell. A point with * is interpolated, which is least sure for the lowest branches, and can make a real mode imaginary, or an imaginary one real. At ζ = 0 the longitudinal modes have their shift for that direction.", "The remaining notes are on the crystal's structure and ground state.", "Without a U, the gap in r²SCAN of a compound with moments on an open d shell can be several times too narrow."]}, "run_times": {"this_property": ["Our DFT code, r²SCAN single point, 85 runs (spin-polarised): from 34 s (20 atoms, 192 k-points) to 7.1 min (40 atoms, 96 k-points) on 16 vCPUs, summing to 3.9 h.", "Our DFT code, PBEsol+U single point (20 atoms, 36 k-points, spin-polarised): 31 s on 4 vCPUs (Intel Xeon).", "Our DFT code, PBEsol+U single point, 2 runs (20 atoms, spin-polarised): 15 s (150 k-points) and 31 s (192 k-points) on 16 vCPUs (Intel Xeon).", "Our DFT code, PBEsol+U relaxation (20 atoms, 72 k-points, spin-polarised, 5 steps): 18 s on 16 vCPUs (Intel Xeon).", "Our DFT code, PBEsol+U single point with band energies, 2 runs (20 atoms, 150 k-points, spin-polarised): 10 s (bands at 35 k-points) and 15 s (bands at 162 k-points) on 16 vCPUs (AMD EPYC).", "Our DFT code, PBEsol+U DFPT permittivity and Born charges with their ground state (20 atoms, 150 k-points, 567-point k-mesh for the density and further k-points of its own for the field's response, spin-polarised): 3.8 min on 32 vCPUs (Intel Xeon).", "phonopy, phonon spectrum and thermal properties from given force constants (10 atoms): 4 s on 4 vCPUs (AMD EPYC).", "phonopy, phonon spectrum and thermal properties from given force constants (10 atoms): 25 s on 1 vCPU (Intel Xeon).", "phonopy, phonon density of states from given force constants (10 atoms): 9 s on 1 vCPU (Intel Xeon).", "phonopy, phonon dispersion from given force constants (10 atoms): 1 s on 1 vCPU (Intel Xeon).", "Together these used 64 vCPU-hours."]}}